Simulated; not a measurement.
{"formula": "Ba2MgPt2", "space_group": "Ibam", "property": "plasma frequency and Fermi velocity", "method": {"name": "r²SCAN", "program": "The DFT code and BoltzTraP2 26.3.1", "known_error": "In our tests on 28 metals, its plasma frequencies missed the measured ones by 13% in the median and were mostly too high, most of all in the magnets Fe and FeSn, at 1.7 and 2.6 times the measured."}, "notes": ["BoltzTraP2 interpolated the bands from 2158 irreducible k-points. The sums over the Fermi surface are at 300 K, without spin–orbit coupling. The plasma frequency is Drude's, unscreened. All electrons are taken to have one mean free path λ, which isn't calculated. Correlations that make electrons heavier are left out."], "structure": {"cell": {"a": 8.009, "b": 11.99, "c": 6.246}, "sites": [["Ba", "8j", 0.1545, 0.3504, 0], ["Mg", "4a", 0, 0, 0.25], ["Pt", "8j", 0.2307, 0.0974, 0]], "relaxed_in": "r²SCAN", "starting_structure": "a calculated one from the Alexandria database"}, "values": {"plasma_frequency_eV": 2.57, "rms_fermi_velocity_1e5_m_per_s": 4.06, "resistivity_times_mean_free_path_1e-16_ohm_m2": 32.9, "lowest_plasma_frequency_eV": 1.55, "highest_plasma_frequency_eV": 3.16, "resistivity_times_mean_free_path_along_best_axis_1e-16_ohm_m2": 23.4, "resistivity_times_mean_free_path_along_worst_axis_1e-16_ohm_m2": 82.1}, "ground_state": {"method": "r²SCAN", "program": "dft", "energy_above_hull_meV_per_atom": 79, "magnetic_order": "none"}, "notes_on_the_results": {"notes": ["The plasma frequency is 3.16 eV along c, 2.72 along a and 1.55 along b, with a root mean square of 2.57. On their own k-mesh, these sums have 0.46 states per eV and atom at the Fermi level.", "The resistivity times λ is 23.4 × 10⁻¹⁶ Ω m² along c, 27.6 along a and 82.1 along b, with a harmonic mean of 32.9."]}, "run_times": {"this_property": ["r²SCAN single point with band energies, 10 runs (10 atoms, 160 k-points): from 17 s (bands at 54 k-points) to 73 s (bands at 1,079 k-points) on 16 vCPUs (Intel Xeon), summing to 7.1 min.", "BoltzTraP2, band interpolation and Boltzmann transport, 5 runs (10 atoms, 4 bands): from 2 s (54 irreducible k-points) to 22 s (2,158 irreducible k-points) on 4 vCPUs (AMD EPYC), summing to 34 s.", "Together these used 1.9 vCPU-hours."]}}